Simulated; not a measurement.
{"formula": "LaYMgZn", "space_group": "P4mm", "property": "orbital make-up of the electronic states", "method": {"name": "r²SCAN, with Löwdin's projections of the states", "program": "our DFT code", "known_error": "In our tests on 61 crystals, our DFT code and VASP agreed within 0.05 eV on a centre and 1 point on a share nine times in ten, but another choice of orbitals often changes a share by 10 to 60% of itself, and typically moves a centre by 0.1 eV, or by 0.3 for an early metal's d and 0.7 for a metal's p."}, "notes": ["Our DFT code projects the states on free atoms' orbitals, made orthogonal by Löwdin's method, and our own script averages over energy, so counts and shares are approximate.", "A shell's centre is the mean energy of the middle 80% of its filled states, over all its element's atoms, and its marks are the means around their 10% and 90% points. Its count includes its share of the bonds, so a formally empty shell has one too.", "In our tests against measurement (in arXiv:1505.05245 and arXiv:2007.11150), r²SCAN put the d states of Zn and Cd 1.6 to 3.2 eV too high.", "Energies are from the Fermi level, and states are counted down to −12 eV, or −17 for La 5d, Y 4d and Zn 3d. A shell may have gaps between its marks, so its centre is a mean and needn't be a level. Weight in a distant band can pull a mark far out, and the centre too.", "Densities of states are of both spins, and are converged to about 5%, except beside narrow peaks and in dips. Those at the Fermi level are averaged over about 0.1 eV, so beside a steep edge they take in its tail.", "The rest of the states lies in shells that aren't named, such as most elements' outer s, or in no orbital, as between the atoms. Most metals' empty p shells aren't projected on, so their neighbours' counts and shares take in part of that weight.", "The d shells of La and Y are wide enough to take in part of the neighbours' states, so their weight in the filled states and at the Fermi level can be too high.", "The f shell of La is empty in the free atom, so its count is mixed in from other states, and its weight in the filled states and at the Fermi level depends much on the projection."], "caution": "The crystal's structure or ground state is in some doubt; see the notes after the results.", "structure": {"cell": {"a": 3.683, "c": 7.965}, "sites": [["La", "1a", 0, 0, 0], ["Y", "1a", 0, 0, 0.4452], ["Mg", "1b", 0.5, 0.5, 0.7045], ["Zn", "1b", 0.5, 0.5, 0.2497]], "relaxed_in": "r²SCAN", "starting_structure": "a calculated one from the Alexandria database"}, "values": {"filled_shells": {"La 5d": {"electrons_per_atom": 2.7, "centre_eV": -1.25, "lower_mark_eV": -3.7, "upper_mark_eV": -0.2}, "La 4f": {"electrons_per_atom": 0.1, "centre_eV": -0.77, "lower_mark_eV": -2.8, "upper_mark_eV": -0.1}, "Y 4d": {"electrons_per_atom": 2.5, "centre_eV": -1.36, "lower_mark_eV": -3.8, "upper_mark_eV": -0.2}, "Zn 3d": {"electrons_per_atom": 9.9, "centre_eV": -7.12, "lower_mark_eV": -7.2, "upper_mark_eV": -7.0}}, "states_at_the_fermi_level_per_eV_per_atom": 0.93, "mean_states_per_eV_per_atom_in_ranges_from_the_fermi_level": {"−1.5 to 0 eV": 0.82, "−0.3 to 0 eV": 1.06, "0 to 0.3 eV": 0.77, "0 to 1.5 eV": 0.96}, "shares_at_the_fermi_level_percent": {"La 5d": 38, "Y 4d": 35, "La 4f": 3, "Zn 3d": 1, "the rest": 23}, "states_at_the_fermi_level_per_eV_per_atom_of_its_element": {"La 5d": 1.43, "La 4f": 0.12, "Y 4d": 1.31, "Zn 3d": 0.022}}, "ground_state": {"method": "r²SCAN", "program": "our DFT code", "energy_above_hull_meV_per_atom": 24, "magnetic_order": "ferromagnetic"}, "notes_on_the_results": {"notes": ["Within 1.5 eV of the Fermi level the density of states, per eV and atom and averaged over about 0.1 eV, is highest (1.54) at +1.30 eV. Within 1.5 eV of the Fermi level it is lowest (0.34) at +0.70 eV.", "The remaining notes are on the crystal's structure and ground state.", "DFT often gives a metal weak moments that the real one lacks, so this one's may not be real."]}, "run_times": {"this_property": ["Our DFT code, r²SCAN single point with density of states (4 atoms, 500 k-points, 2,916-point k-mesh for the density of states, spin-polarised): 32 s on 16 vCPUs (AMD EPYC)."]}}